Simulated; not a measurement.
{"formula": "Ti2NiIrCu2Al2", "space_group": "P-4m2", "property": "orbital make-up of the electronic states", "method": {"name": "r²SCAN, with Löwdin's projections of the states", "program": "our DFT code", "known_error": "In our tests on 61 crystals, our DFT code and VASP agreed within 0.05 eV on a centre and 1 point on a share nine times in ten, but another choice of orbitals often changes a share by 10 to 60% of itself, and typically moves a centre by 0.1 eV, or by 0.3 for an early metal's d and 0.7 for a metal's p."}, "notes": ["Our DFT code projects the states on free atoms' orbitals, made orthogonal by Löwdin's method, and our own script averages over energy, so counts and shares are approximate.", "A shell's centre is the mean energy of the middle 80% of its filled states, over all its element's atoms, and its marks are the means around their 10% and 90% points. Its count includes its share of the bonds, so a formally empty shell has one too.", "Energies are from the Fermi level, and states are counted down to −12 eV, or −17 for Ti 3d and Al 3p. A shell may have gaps between its marks, so its centre is a mean and needn't be a level. Weight in a distant band can pull a mark far out, and the centre too.", "Densities of states are of both spins, and are converged to about 5%, except beside narrow peaks and in dips. Those at the Fermi level are averaged over about 0.1 eV, so beside a steep edge they take in its tail.", "The rest of the states lies in shells that aren't named, such as most elements' outer s, or in no orbital, as between the atoms. Most metals' empty p shells aren't projected on, so their neighbours' counts and shares take in part of that weight.", "These states are calculated without spin–orbit coupling, which would split Ir 5d."], "structure": {"cell": {"a": 4.228, "c": 6.009}, "sites": [["Ti", "2g", 0, 0.5, 0.2439], ["Ni", "1a", 0, 0, 0], ["Ir", "1c", 0.5, 0.5, 0.5], ["Cu", "1b", 0.5, 0.5, 0], ["Cu", "1d", 0, 0, 0.5], ["Al", "2g", 0, 0.5, 0.7566]], "relaxed_in": "r²SCAN", "starting_structure": "a calculated one from the Open Quantum Materials Database"}, "values": {"filled_shells": {"Ti 3d": {"electrons_per_atom": 2.9, "centre_eV": -2.34, "lower_mark_eV": -5.3, "upper_mark_eV": -0.2}, "Ni 3d": {"electrons_per_atom": 8.8, "centre_eV": -2.23, "lower_mark_eV": -3.4, "upper_mark_eV": -1.1}, "Ir 5d": {"electrons_per_atom": 8.1, "centre_eV": -3.49, "lower_mark_eV": -5.4, "upper_mark_eV": -1.6}, "Cu 3d": {"electrons_per_atom": 9.7, "centre_eV": -3.62, "lower_mark_eV": -4.6, "upper_mark_eV": -2.3}, "Al 3p": {"electrons_per_atom": 2.7, "centre_eV": -3.61, "lower_mark_eV": -6.5, "upper_mark_eV": -0.6}}, "states_at_the_fermi_level_per_eV_per_atom": 0.64, "mean_states_per_eV_per_atom_in_ranges_from_the_fermi_level": {"−1.5 to 0 eV": 0.59, "−0.3 to 0 eV": 0.68, "0 to 0.3 eV": 0.49, "0 to 1.5 eV": 0.57}, "shares_at_the_fermi_level_percent": {"Ti 3d": 49, "Al 3p": 15, "Cu 3d": 11, "Ir 5d": 10, "Ni 3d": 7, "the rest": 8}, "states_at_the_fermi_level_per_eV_per_atom_of_its_element": {"Ti 3d": 1.26, "Ni 3d": 0.38, "Ir 5d": 0.51, "Cu 3d": 0.27, "Al 3p": 0.38}}, "ground_state": {"method": "r²SCAN", "program": "our DFT code", "energy_above_hull_meV_per_atom": 17, "magnetic_order": "none"}, "notes_on_the_results": {"notes": ["Within 1.5 eV of the Fermi level the density of states, per eV and atom and averaged over about 0.1 eV, is highest (1.43) at the upper end of that range. Within 1.5 eV of the Fermi level it is lowest (0.16) at +0.40 eV."]}, "run_times": {"this_property": ["Our DFT code, r²SCAN single point with density of states (8 atoms, 486 k-points, 2,816-point k-mesh for the density of states): 31 s on 16 vCPUs (AMD EPYC)."]}}